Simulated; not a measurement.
{"formula": "Al5C3N", "space_group": "P6_3mc", "property": "barrier to an ion's migration", "of": {"ion": "Al", "charge": 3, "mechanism": "vacancy", "path": "the easiest"}, "method": {"name": "r²SCAN in a supercell, on paths from nudged elastic bands in the learned potential PET-MAD", "program": "The DFT code, with UPET 0.3.1 and ASE 3.30 for the paths", "known_error": ""}, "notes": ["The barrier is the least energy, above the lowest form of one isolated vacancy, at which the hops that were found join into an endless path. The energy to make the vacancy, its binding to other defects, and zero-point motion are left out.", "The supercell has 126 atoms and repeats every 8.7 Å, with the crystal's lattice held. The vacancy is made by removing Al³⁺, against a uniform background charge, so no polaron goes with it. A real vacancy may take a lower charge than that.", "The potential's own figures and the size corrections come from structures that the learned potential PET-MAD relaxed and DFT didn't. The potential was trained on r²SCAN, and has no notion of charge.", "Each energy has its own size correction, for the strain between the defect and its periodic copies, which the potential finds in a cell of 252 atoms. The nearest copies lie hardly farther off in the larger cell, so it shows only part of the strain. By a sum over point charges, the charge's interaction with its copies makes the barrier too high by about 2.7 eV divided by the static permittivity, which wasn't calculated.", "An element's sites are numbered in the order in which the structure lists them.", "The search follows a limited number of forms and hops, and can miss a lower path.", "Fixed settings of the search for hops, unless a run says otherwise: BFGS relaxes the defect's forms to 0.015 eV/Å or for 150 steps, whichever comes first. Each hop is first relaxed halfway along, in up to 5 of the roomiest ways past the atoms in between. Only hops that may bear on a barrier, and a few more, get a band, by one of those ways. Another way gets one only if its middle lies below that band's top, so a lower way can be missed. A band starts with 5 to 9 images between its ends, and has springs of 1 eV/Å² and the improved tangent. FIRE moves it to 0.3 eV/Å or for 25 steps, and then, with its top image climbing and looser limits for the others, to 0.04 eV/Å or for 80 steps. A band that passes a resting place is split there. A top image that hasn't settled is then moved on its own, by BFGS. A hop is given up if its ends relax to other places, if over 0.12 eV/Å is left on its top image, or if an atom jumps over 2.2 Å between images. In a larger cell BFGS relaxes each form and saddle to 0.01 eV/Å or for 110 steps, with a saddle kept from moving along its unstable mode, or along its band if none is found. It counts as lost there if its fastest atom's distance to one of its 4 nearest neighbours changes by over 0.3 Å. Any band still running 120 minutes into the search is stopped, and so is any relaxation at 180 minutes.", "Fixed settings of the denser bands in PET-MAD: up to 12 hops that still have no saddle, and may decide the easiest path or the barrier that was asked for, get such bands from two starts, and keep the lower. Those have 7 to 35 images between their ends, whatever number the run has set, and springs of 5 eV/Å². FIRE moves them whole for up to 250 steps, and only then do their top images climb, by BFGS. They are given up 220 minutes into the search, and in this potential the search's other two limits on time are 180 minutes longer than usual.", "Fixed settings of DFT's correction of a hop: it takes up to 10 quasi-Newton steps, which start from the potential's force constants and move no atom over 0.2 Å. They end once the next is predicted to change the energy by under 0.02 eV, or 0.06 after the last that is allowed, and that change is added. A saddle whose first forces reach 0.15 eV/Å (rms) is also tested by a step off it, if any step is left.", "The remaining notes are on the crystal's structure and ground state.", "A real form can lie above another if it is made at high pressure or temperature. DFT can also misrank two forms, as r²SCAN puts rutile above anatase, and hcp Co above bcc.", "The gap in r²SCAN is typically 20 to 30% too narrow, by our tests."], "caution": "The crystal's structure or ground state is in some doubt; see the notes after the results.", "structure": {"cell": {"a": 3.289, "c": 21.682}, "sites": [["Al", "2a", 0, 0, 0], ["Al", "2a", 0, 0, 0.1883], ["Al", "2b", "1/3", "2/3", 0.0846], ["Al", "2b", "1/3", "2/3", 0.3028], ["Al", "2b", "1/3", "2/3", 0.8946], ["C", "2a", 0, 0, 0.0985], ["C", "2a", 0, 0, 0.3455], ["C", "2b", "1/3", "2/3", 0.9817], ["N", "2b", "1/3", "2/3", 0.218]], "relaxed_in": "r²SCAN", "starting_structure": "a measured one from the Crystallography Open Database"}, "values": {"barrier_eV": 1.63, "path_crosses_the_crystal": "in the ab plane", "hops_calculated_in_DFT": [{"between": "Al5 and Al5", "length_Å": 3.29, "direction": "along a", "saddle_above_the_lowest_form_eV": 1.63}], "neighbours_of_the_moving_ion": {"at_the_limiting_saddle": "2 C at 1.89 to 2.00 Å, 1 more C at 2.36 Å and 4 Al at 2.52 to 2.85 Å", "nearest_other_atom_there": "C at 2.73 Å", "nearest_C_there_had_they_not_moved": "1.87 to 1.91 Å", "nearest_C_when_it_is_on_its_lattice_site": "4 at 1.89 to 2.18 Å"}, "size_correction_in_the_barrier_eV": 0.01, "by_the_learned_potential_alone": {"barrier_eV": 1.42, "energies_along_the_limiting_hop_without_size_correction_eV": [0.31, 0.83, 1.41, 1.22, 1.09, 1.22, 1.38, 0.81, 0.31], "limiting_hop_bows_by_Å": 0.7}}, "ground_state": {"method": "r²SCAN", "program": "dft", "energy_above_hull_meV_per_atom": 55, "magnetic_order": "none"}, "notes_on_the_results": {"notes": ["As the potential relaxes it, without DFT, the vacancy is lowest at Al4. It is 0.34 eV higher at Al5, 2.39 eV higher at Al2, 2.92 eV higher at Al3 and 3.15 eV higher at Al1.", "The search found no way from Al4 onto the endless path that is as low as the path itself, whose forms lie about 0.3 eV or more above that one. That difference is part of the barrier, which therefore suits vacancies that have had time to settle among their forms. One that is already on the path moves more easily.", "In the potential, and before any correction for the cell's size, the limiting hop has a resting place on the way, 0.33 eV below the saddle.", "On the potential's vacancy and saddle, r²SCAN found forces of 0.22 eV/Å (rms). Relaxing them in r²SCAN moved atoms by up to 0.10 Å. That took 1 step for the vacancy and 2 steps for the saddle.", "Of 16 candidate hops, the potential has a finished band for 8. The search dropped 7 of the 16 beforehand, for lying over about 5 eV halfway or for sliding to another resting place. With no correction for the cell's size, it has the limiting hop's top at 1.41 eV. The lowest hops that this calculation left to the potential are one from Al4 to Al4, of 3.29 Å along a, with its top at 1.89 eV; one from Al4 to Al5, of 2.75 Å, at 2.40 eV; one from Al4 to Al2, of 3.13 Å, at 3.44 eV. Those with no finished band include one from Al2 to Al3, of 2.94 Å, whose roughly relaxed middle lies at 3.89 eV.", "No barrier is given for all three directions, since the search in the learned potential failed to reach the saddle of a hop that may decide the barrier, and a second search, in PET-OMat, gave no sound path either.", "In the supercell the potential has 1.41 eV for the saddle that limits its own easiest path, and on the same structures, with no atom moved, a second potential, PET-OMat, has 1.33 eV.", "The remaining notes are on the crystal's structure and ground state.", "Another structure of this formula, one from the Materials Project in space group P6_3/mmc, lies 9 meV per atom below the crystal."]}, "run_times": {"this_property": ["The learned potential PET-MAD, relaxations and nudged elastic bands for a vacancy's hops, then single points of the smaller cell in PET-OMat (125 atoms, at least 8 paths, minima and saddles relaxed again with 251 atoms): 18 min on 16 vCPUs (AMD EPYC).", "The learned potential PET-MAD, finite-difference Hessian to precondition DFT's steps, 2 runs (125 atoms): 4.3 min each on 4 vCPUs (AMD EPYC).", "r²SCAN single point, 6 runs (125 atoms, 1 k-point, charged cell): 7 to 16 s each on 16 vCPUs, summing to 68 s.", "Together these used 5.6 vCPU-hours."]}}